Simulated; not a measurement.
{"property": "hyperfine couplings of a paramagnetic defect, as ESR and ENDOR would see them", "host": "wurtzite AlN", "formula": "AlN", "defect": "Li on a site of Al next to Ti on a site of Al", "symbol": "Li_Al–Ti_Al", "charge": 1, "spin_S": "1", "method": "Every coupling is calculated by DFT, and not measured, in the plane-wave PAW program VASP 6.6.1 (a patched build), with the tensors as in Szász, Hornos, Marsman and Gali (Phys. Rev. B 88, 075202). Each is under its method's name: the screened hybrid HSE06; DD-PBE0, an unscreened hybrid with a share of 1/ε∞ = 0.236 of exact exchange (with ε∞ from r²SCAN in our DFT code); the meta-GGA r²SCAN; or the GGA PBEsol. With less exact exchange a trapped carrier tends to spread further. The cell has 160 sites, on r²SCAN's lattice from our DFT code, with the Γ point alone, a cutoff of 435 eV and the PAW files Al_GW, Li_sv_GW, N and Ti_sv. The starting structure and the spin came from an earlier search over sites, shapes and spins, in r²SCAN and HSE06 in our DFT code. HSE06 relaxed it at that spin, aiming at forces under 0.05 eV/Å. Each method was then made self-consistent at that one structure and spin, from HSE06's orbitals. To show the one k-point's error, which is probably smaller in the hybrids, PBEsol was also run on a 2×2×2 Monkhorst–Pack mesh. The contact term includes VASP's perturbative term for the core's polarisation at N and Ti, which VASP finds with a GGA's potential in every method. It leaves out the frozen core's polarisation at Al. No zero-field splitting is given, since this method can't give one for spins on heavier atoms or on separate anions. The calculation is scalar-relativistic, with no spin–orbit coupling, and so has no g shift and no orbital term. It has no vibrations either. Nuclear spins, moments and abundances are from EasySpin's table, after Stone (IAEA INDC(NDS)-0658 and 0650).", "lab_check": "For nuclei other than transition-metal guests' own, the method passed its check against 73 measured couplings of 45 centres: HSE06's median error in a coupling's size was 7%, with 65 within 30%. DD-PBE0's was 7%, r²SCAN's 10% and PBEsol's 19%. HSE06's median error in 16 measured quadrupole couplings' sizes was 8%, and 58 of 71 centres had the point group of their source's model. Signs weren't checked, and many of the measured values were read from abstracts or from others' tables. Another 8 measured centres have no finished calculation.", "known_error": "In tests in HSE06 on a few centres, the largest coupling of the atom with the most spin changed by up to 7% in a cell twice as large (5 centres, in SiC, AlN, Si₃N₄ and HfO₂), by up to 3% with a higher cutoff and finer grids (9 centres), and by under 1% when relaxed further (10). In the first two of those tests, weaker couplings changed by up to 11% and 6%. All of those were at the Γ point. For five more centres in smaller cells of InGaZnO₄, In₂O₃ and ZnO, three of them at a mean-value point, the higher cutoff and finer grids changed none by over 4%. In narrower gaps the spin reaches further, and the errors are larger: for Se⁺ in Si, in PBEsol, 512 sites on a mesh changed the nearest Si's coupling by about 20%, and a weaker one by over a factor of two. Each PAW file was tested on a few small radicals or free ions, against all-electron X2C in PySCF in the same functional, with the coupling's operator by our own code. Each isotope below has VASP's error in a for the worst test with s-like spin, and for the worst with pure p or d spin, whose a comes from polarisation alone, where there was such a test. Those errors are percentages of the all-electron HSE06 value, and a positive one lies on the side away from zero. With p or d spin, much of r²SCAN's and PBEsol's difference from HSE06 in a is this error in the core's treatment, so b and the atoms' spins compare the functionals more fairly. The field gradients weren't tested in that way. Quadrupole couplings of B, Zn, Ga, Ge and In may be somewhat off. Searching 61 defects again, with three times the random moves, found a lower state at 7 of their 183 stable charges (4%).", "definitions": "Couplings are for H = S·A·I, with the state's whole spin S, and include the sign of the isotope's magnetic moment. The isotropic part a is the contact term. The axial part b is half of the dipolar principal value of largest size, so an axial tensor has a + 2b along its axis and a − b across it. At g = 2, 28.0 MHz splits a line by 1 mT. Vzz is the electric field gradient's principal value of largest size, and η is |Vxx − Vyy|/|Vzz|. In the methods other than HSE06, b and Vzz are from the principal values whose axes lie nearest to HSE06's. An atom's spin is the net spin, in electrons, of all the space that is nearer to it than to any other atom, so a vacancy's is shared among its neighbours. The parts by angular momentum are those within its PAW sphere, which misses much of a diffuse orbital and can take in some of a neighbour's. Places are in Å from the defect's middle. They and the axes are in the Cartesian frame of the primitive cell below. A small v is a vacancy.", "notes": ["Another state, with Sz = 0, was relaxed too, and in HSE06 lies 0.01 eV above this one, which is too close to tell which is the ground state. That one has opposed spins, and so is a mixture of spin states, whose own energies usually lie further apart.", "The quadrupole coupling of Al may be somewhat too small, through its PAW file.", "The quadrupole coupling of Li may be somewhat too large. "], "structure_in_HSE06": {"in_words": "One Ti lies on a 4-fold site of Al, with 4 N at 1.84 to 1.94 Å. One Li lies on a 4-fold site of Al, with 4 N at 1.91 to 2.28 Å. Those two atoms are 3.04 Å apart.", "atoms_as_element_x_y_z_spin": ["Ti -0.74 -1.32 0.06 0.00", "Li 0.74 1.32 -0.06 0.07", "N 0.83 -0.55 -0.51 0.02", "N -0.83 2.32 -0.49 0.10", "N -0.76 -3.17 -0.49 0.00", "N -2.34 -0.40 -0.50 0.00", "N -0.75 -1.33 2.00 0.00", "N 2.56 2.38 -0.56 0.75", "N 0.80 1.37 2.22 0.73"]}, "spin_on_all_atoms_by_element": {"HSE06": {"Al": 0.0, "Li": 0.07, "N": 1.93, "Ti": 0.0}, "DD-PBE0": {"Al": 0.0, "Li": 0.07, "N": 1.93, "Ti": 0.0}, "r²SCAN": {"Al": -0.01, "Li": 0.07, "N": 1.94, "Ti": 0.0}, "PBEsol": {"Al": 0.04, "Li": 0.07, "N": 1.9, "Ti": 0.0}, "PBEsol on the mesh": {"Al": 0.04, "Li": 0.07, "N": 1.89, "Ti": 0.0}}, "isotopes": {"⁷Li": {"I": "3/2", "γ/2π_MHz/T": 16.548, "Q_barn": -0.04, "natural_abundance_percent": 92.41, "tests_on_radicals": {"with s-like spin": {"all_electron_a_in_HSE06_MHz": 385, "VASP's_error_percent": {"HSE06": -5, "r²SCAN": -7, "PBEsol": -4}}}}, "⁴⁷Ti": {"I": "5/2", "γ/2π_MHz/T": -2.404, "Q_barn": 0.302, "natural_abundance_percent": 7.44, "tests_on_radicals": {"with pure d spin": {"all_electron_a_in_HSE06_MHz": 54.8, "VASP's_error_percent": {"HSE06": 21, "r²SCAN": -7}}, "with s-like spin": {"all_electron_a_in_HSE06_MHz": -40.1, "VASP's_error_percent": {"HSE06": -18, "r²SCAN": 28, "PBEsol": -20}}, "VASP's_error_in_b_in_HSE06_percent": 6}}, "¹⁴N": {"I": "1", "γ/2π_MHz/T": 3.078, "Q_barn": 0.02044, "natural_abundance_percent": 99.632, "tests_on_radicals": {"with s-like spin": {"all_electron_a_in_HSE06_MHz": 127, "VASP's_error_percent": {"HSE06": 2, "r²SCAN": 13, "PBEsol": 5}}, "with pure p spin": {"all_electron_a_in_HSE06_MHz": 26.2, "VASP's_error_percent": {"HSE06": 6, "r²SCAN": 67, "PBEsol": 22}}, "VASP's_error_in_b_in_HSE06_percent": 3}}, "²⁷Al": {"I": "5/2", "γ/2π_MHz/T": 11.103, "Q_barn": 0.1466, "natural_abundance_percent": 100.0, "tests_on_radicals": {"with s-like spin": {"all_electron_a_in_HSE06_MHz": 640, "VASP's_error_percent": {"HSE06": -1, "r²SCAN": -5, "PBEsol": 0}}, "with pure p spin": {"all_electron_a_in_HSE06_MHz": -118, "VASP's_error_percent": {"HSE06": 4, "r²SCAN": 11, "PBEsol": -4}}, "VASP's_error_in_b_in_HSE06_percent": 0}}}, "about_the_shells": "No symmetry was imposed on the runs. The approximate point group has those of the crystal's operations that keep the nearby atoms within 0.07 Å (0.2 Å in a flexible network, if its bonds match), and the main spins and their couplings within 15%, in HSE06 or on a mesh if one was run. Spins and tensors are averaged over it, since the supercell and its k-point often have less symmetry than the defect. Where they split like nuclei by more than that, the group found is too low. A shell is the nuclei of one element that lie about as far from the defect's middle and whose principal values match within about 5% of the largest, by symmetry or by chance. Its values are their mean, and its place, neighbours and axis are those of one of them. Only the defect's own atoms, those with the most spin and the most strongly coupled are given, and none that lies nearly as close to the defect's image in the next cell. The values are for one frozen structure, whose spin can be gathered on fewer atoms than ESR finds. A real centre that hops or tunnels between like distortions shows their average, and one on another of the host's sites may differ.", "approximate_point_group": "C1", "shells": [{"nucleus": "⁷Li", "count": 1, "role": "the defect's own", "place_Å": "0.74 1.32 -0.06", "from_the_nearest_atom_with_the_most_spin_Å": 2.16, "neighbours": "4 N at 1.91 to 2.28 Å", "spin_on_each_atom": {"HSE06": 0.073, "DD-PBE0": 0.073, "r²SCAN": 0.066, "PBEsol": 0.065, "PBEsol on the mesh": 0.066}, "spin_in_its_sphere_in_HSE06": {"s": -0.001, "p": 0.008}, "isotropic_a_MHz": {"HSE06": -3.07, "DD-PBE0": -3.23, "PBEsol": -5.86, "PBEsol on the mesh": -4.76}, "axial_b_MHz": {"HSE06": -1.67, "DD-PBE0": -1.66, "r²SCAN": -1.51, "PBEsol": -1.18, "PBEsol on the mesh": -1.19}, "principal_values_in_HSE06_MHz": [-6.41, -2.23, -0.58], "axis_of_b_in_HSE06": "-0.41 0.91 0.09", "quadrupole_coupling_eQVzz/h_MHz": {"HSE06": 0.36, "DD-PBE0": 0.36, "r²SCAN": 0.34, "PBEsol": 0.27, "PBEsol on the mesh": 0.27}, "η_in_HSE06": 0.46}, {"nucleus": "⁴⁷Ti", "count": 1, "role": "the defect's own", "place_Å": "-0.74 -1.32 0.06", "from_the_nearest_atom_with_the_most_spin_Å": 5.0, "neighbours": "4 N at 1.84 to 1.94 Å", "spin_on_each_atom": {"HSE06": 0.001, "DD-PBE0": 0.001, "r²SCAN": 0.002, "PBEsol": 0.004, "PBEsol on the mesh": 0.004}, "spin_in_its_sphere_in_HSE06": {"d": 0.001}, "isotropic_a_MHz": {"HSE06": -0.26, "DD-PBE0": -0.27, "r²SCAN": -0.43, "PBEsol": -0.36, "PBEsol on the mesh": -0.67}, "core's_part_of_a_in_HSE06_MHz": 0.03, "axial_b_MHz": {"HSE06": 0.05, "DD-PBE0": 0.05, "r²SCAN": 0.06, "PBEsol": 0.08, "PBEsol on the mesh": 0.08}, "principal_values_in_HSE06_MHz": [-0.32, -0.31, -0.15], "axis_of_b_in_HSE06": "-0.48 0.75 -0.45", "quadrupole_coupling_eQVzz/h_MHz": {"HSE06": 20.1, "DD-PBE0": 20.2, "r²SCAN": 20.3, "PBEsol": 20.6, "PBEsol on the mesh": 20.5}, "η_in_HSE06": 1.0}, {"nucleus": "¹⁴N", "count": 1, "role": "the one with the most spin in HSE06", "place_Å": "2.56 2.38 -0.56", "neighbours": "3 Al at 1.89 to 1.92 Å and 1 Li at 2.16 Å", "spin_on_each_atom": {"HSE06": 0.752, "DD-PBE0": 0.749, "r²SCAN": 0.697, "PBEsol": 0.581, "PBEsol on the mesh": 0.59}, "spin_in_its_sphere_in_HSE06": {"s": 0.017, "p": 0.494}, "isotropic_a_MHz": {"HSE06": 9.85, "DD-PBE0": 9.59, "r²SCAN": 20.1, "PBEsol": 6.52, "PBEsol on the mesh": 6.53}, "core's_part_of_a_in_HSE06_MHz": -17.3, "axial_b_MHz": {"HSE06": 17.5, "DD-PBE0": 17.4, "r²SCAN": 16.5, "PBEsol": 13.2, "PBEsol on the mesh": 13.4}, "principal_values_in_HSE06_MHz": [44.9, -7.85, -7.47], "axis_of_b_in_HSE06": "0.84 0.44 -0.31", "quadrupole_coupling_eQVzz/h_MHz": {"HSE06": 5.64, "DD-PBE0": 5.62, "r²SCAN": 5.17, "PBEsol": 4.1, "PBEsol on the mesh": 4.22}, "η_in_HSE06": 0.03}, {"nucleus": "¹⁴N", "count": 1, "place_Å": "0.80 1.37 2.22", "from_the_nearest_atom_with_the_most_spin_Å": 3.45, "neighbours": "3 Al at 1.89 to 1.90 Å and 1 Li at 2.28 Å", "spin_on_each_atom": {"HSE06": 0.733, "DD-PBE0": 0.73, "r²SCAN": 0.671, "PBEsol": 0.55, "PBEsol on the mesh": 0.559}, "spin_in_its_sphere_in_HSE06": {"s": 0.017, "p": 0.482}, "isotropic_a_MHz": {"HSE06": 10.2, "DD-PBE0": 9.92, "r²SCAN": 19.8, "PBEsol": 6.46, "PBEsol on the mesh": 6.58}, "core's_part_of_a_in_HSE06_MHz": -17.0, "axial_b_MHz": {"HSE06": 17.1, "DD-PBE0": 17.0, "r²SCAN": 15.9, "PBEsol": 12.4, "PBEsol on the mesh": 12.7}, "principal_values_in_HSE06_MHz": [44.4, -7.04, -6.65], "axis_of_b_in_HSE06": "0.02 -0.01 1.00", "quadrupole_coupling_eQVzz/h_MHz": {"HSE06": 5.43, "DD-PBE0": 5.41, "r²SCAN": 4.91, "PBEsol": 3.82, "PBEsol on the mesh": 3.89}, "η_in_HSE06": 0.02}, {"nucleus": "²⁷Al", "count": 1, "place_Å": "3.96 1.32 0.13", "from_the_nearest_atom_with_the_most_spin_Å": 1.89, "neighbours": "4 N at 1.87 to 1.89 Å", "spin_on_each_atom": {"HSE06": -0.001, "DD-PBE0": -0.001, "r²SCAN": -0.003, "PBEsol": 0.002, "PBEsol on the mesh": 0.002}, "spin_in_its_sphere_in_HSE06": {"s": -0.003, "p": -0.004, "d": 0.005}, "isotropic_a_MHz": {"HSE06": -14.6, "DD-PBE0": -14.5, "r²SCAN": -14.2, "PBEsol": -11.2, "PBEsol on the mesh": -10.6}, "axial_b_MHz": {"HSE06": 0.77, "DD-PBE0": 0.77, "r²SCAN": 0.62, "PBEsol": 0.62, "PBEsol on the mesh": 0.56}, "principal_values_in_HSE06_MHz": [-15.6, -15.1, -13.0], "axis_of_b_in_HSE06": "0.76 -0.57 0.32", "quadrupole_coupling_eQVzz/h_MHz": {"HSE06": 4.02, "DD-PBE0": 4.02, "r²SCAN": 3.55, "PBEsol": 3.25, "PBEsol on the mesh": 3.23}, "η_in_HSE06": 0.76}, {"nucleus": "²⁷Al", "count": 1, "place_Å": "0.82 -0.48 2.61", "from_the_nearest_atom_with_the_most_spin_Å": 4.61, "neighbours": "4 N at 1.87 to 1.89 Å", "spin_on_each_atom": {"HSE06": -0.001, "DD-PBE0": -0.001, "r²SCAN": -0.003, "PBEsol": 0.001, "PBEsol on the mesh": 0.001}, "spin_in_its_sphere_in_HSE06": {"s": -0.003, "p": -0.004, "d": 0.004}, "isotropic_a_MHz": {"HSE06": -13.7, "DD-PBE0": -13.5, "r²SCAN": -13.0, "PBEsol": -9.74, "PBEsol on the mesh": -9.89}, "axial_b_MHz": {"HSE06": 0.65, "DD-PBE0": 0.65, "r²SCAN": 0.52, "PBEsol": 0.52, "PBEsol on the mesh": 0.53}, "principal_values_in_HSE06_MHz": [-14.5, -14.1, -12.4], "axis_of_b_in_HSE06": "0.10 0.99 -0.12", "quadrupole_coupling_eQVzz/h_MHz": {"HSE06": -3.82, "DD-PBE0": -3.82, "r²SCAN": -3.6, "PBEsol": -3.56, "PBEsol on the mesh": -3.61}, "η_in_HSE06": 0.68}, {"nucleus": "²⁷Al", "count": 1, "place_Å": "2.41 2.30 2.62", "from_the_nearest_atom_with_the_most_spin_Å": 3.18, "neighbours": "4 N at 1.87 to 1.90 Å", "spin_on_each_atom": {"HSE06": -0.001, "DD-PBE0": -0.001, "r²SCAN": -0.003, "PBEsol": 0.001, "PBEsol on the mesh": 0.001}, "spin_in_its_sphere_in_HSE06": {"s": -0.003, "p": -0.005, "d": 0.004}, "isotropic_a_MHz": {"HSE06": -13.5, "DD-PBE0": -13.4, "r²SCAN": -12.7, "PBEsol": -9.58, "PBEsol on the mesh": -9.56}, "axial_b_MHz": {"HSE06": 0.54, "DD-PBE0": 0.54, "r²SCAN": 0.41, "PBEsol": 0.43, "PBEsol on the mesh": 0.45}, "principal_values_in_HSE06_MHz": [-14.2, -13.9, -12.4], "axis_of_b_in_HSE06": "0.86 0.49 0.17", "quadrupole_coupling_eQVzz/h_MHz": {"HSE06": 4.5, "DD-PBE0": 4.49, "r²SCAN": 4.12, "PBEsol": 3.94, "PBEsol on the mesh": 3.91}, "η_in_HSE06": 0.25}, {"nucleus": "²⁷Al", "count": 1, "place_Å": "2.35 4.13 0.13", "from_the_nearest_atom_with_the_most_spin_Å": 1.89, "neighbours": "4 N at 1.86 to 1.89 Å", "spin_on_each_atom": {"HSE06": -0.002, "DD-PBE0": -0.002, "r²SCAN": -0.004, "PBEsol": 0.0, "PBEsol on the mesh": 0.0}, "spin_in_its_sphere_in_HSE06": {"s": -0.003, "p": -0.005, "d": 0.004}, "isotropic_a_MHz": {"HSE06": -13.5, "DD-PBE0": -13.4, "r²SCAN": -13.3, "PBEsol": -10.6, "PBEsol on the mesh": -10.7}, "axial_b_MHz": {"HSE06": 0.5, "DD-PBE0": 0.5, "r²SCAN": 0.36, "PBEsol": 0.32, "PBEsol on the mesh": 0.34}, "principal_values_in_HSE06_MHz": [-14.1, -13.8, -12.4], "axis_of_b_in_HSE06": "-0.16 0.94 0.31", "quadrupole_coupling_eQVzz/h_MHz": {"HSE06": -3.94, "DD-PBE0": -3.93, "r²SCAN": -3.62, "PBEsol": -3.39, "PBEsol on the mesh": -3.34}, "η_in_HSE06": 0.96}], "agreement_between_methods": {"about": "Each is against HSE06. The overlap is 1 − Σ|s − s′|/Σ(|s| + |s′|) over all atoms, and is 1 where their spins are the same. The counts and the mean are over the shells above that have a principal value of 5 MHz or more in HSE06, and the mean is of the changes' sizes, in the principal value whose axis lies nearest to that of HSE06's largest. DD-PBE0 has nearly HSE06's share of exact exchange in this host, so their agreement is little test.", "DD-PBE0": {"overlap_of_the_atoms'_spins": 1.0, "shells_with_the_same_sign_of_a": "7 of 7", "same_strongest_shell": true, "mean_change_in_the_largest_principal_value_percent": 1}, "r²SCAN": {"overlap_of_the_atoms'_spins": 0.93, "shells_with_the_same_sign_of_a": "6 of 6", "same_strongest_shell": true, "mean_change_in_the_largest_principal_value_percent": 9}, "PBEsol": {"overlap_of_the_atoms'_spins": 0.82, "shells_with_the_same_sign_of_a": "7 of 7", "same_strongest_shell": true, "mean_change_in_the_largest_principal_value_percent": 27}}, "host_crystal": {"space_group": "P6_3mc", "primitive_cell_Å": ["3.1071 0.0000 0.0000", "-1.5536 2.6908 0.0000", "0.0000 0.0000 4.9789"], "supercell_matrix": [[-4, 0, 0], [1, -2, 2], [2, 5, 0]], "nearest_image_Å": 12.4}, "run_times": ["a rough start in PBEsol or PBEsol+U, an HSE06 relaxation, and the couplings in HSE06 and then in the three other methods, and in PBEsol on a mesh, in VASP (160 atoms): 3,751 s on 16 vCPUs (AMD EPYC).", "a rough start in PBEsol or PBEsol+U and an HSE06 relaxation of the other state, in VASP (160 atoms): 1,986 s on 16 vCPUs (AMD EPYC)."]}